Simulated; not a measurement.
{"title": "On GaF₃(01-12) at its fivefold site, one Ga atom takes 2 OCH₃ in exchange for the surface's halide", "sort": "ligand exchange", "process": "A model of a step in thermal atomic layer etching. Materials and reagents are varied systematically, so this pair needn't be a known or workable etch.", "surface": "GaF₃(01-12) at its fivefold site. The reacting atom is one of the top Ga atoms, chosen for its low coordination. It starts with 5 F as neighbours, of which no F is terminal.", "notation": "Each energy is that of its equation's right side less the left, so it's negative where energy is released. What isn't in square brackets is a gas.", "series": [{"series": "On fluorides and fluorinated surfaces, a metal atom takes 2 OCH₃ in exchange for the surface's halide", "what_changes": "the surface", "here": "GaF₃(01-12) at its fivefold site"}, {"series": "On surfaces of GaF₃, a metal atom takes 2 OCH₃ in exchange for the surface's halide", "what_changes": "the face or the site", "here": "GaF₃(01-12) at its fivefold site"}, {"series": "On the fivefold site of the (01-12) face of a trifluoride of corner-sharing octahedra, a metal atom takes 2 OCH₃ in exchange for the surface's halide", "what_changes": "the compound", "here": "GaF₃"}, {"series": "On GaF₃(01-12) at its fivefold site, one Ga atom takes 2 of an anionic ligand in exchange for the surface's halide", "what_changes": "the ligand", "here": "OCH₃"}, {"series": "On GaF₃(01-12) at its fivefold site, one Ga atom takes one OCH₃ after another", "what_changes": "their number", "here": 2}], "method": {"slab": "The slab was cut from the crystal, at r²SCAN+rVV10's lattice, as a stoichiometric and nonpolar one whose ending the learned potential PET-MAD chose. Both its sides were relaxed in r²SCAN+rVV10 before its lowest atoms were held. For this record DFT relaxed all but the 56 held atoms of the slab's 192 (Ga₄₈F₁₄₄), in a periodic cell of 14.21 by 14.21 Å at 86° (2.01 nm²) that is 30 Å high.", "dft": "Plane-wave PAW DFT in our DFT code, with a cutoff of 570 eV (around which the plane waves fade out), the Γ point alone, Gaussian smearing of 0.02 eV and a dipole correction. Each gas is one molecule in a box, at the same cutoff. Structures were converged on r²SCAN+rVV10's own forces, to 0.03 eV/Å unless a doubt says otherwise, by our optimiser, in which a learned potential only chooses the next point. Each energy is then a single point with a search for lower electronic states, magnetic ones included. The values in HSE06-D3(BJ), rev-vdW-DF2, RPBE and ωB97M-V are such single points on r²SCAN+rVV10's structures, and not those methods' own minima or saddles. RPBE has no dispersion term, so can put a state that dispersion binds, as it does a large adsorbed molecule, far too high.", "search": "Each changed surface was searched with the potential PET-MAD-S 1.6, learned from r²SCAN without spin, with D3(BJ) added, in 144 to 480 relaxations from random starts, short hot dynamics, ligands placed anew and hops of anions. Only forms in which every ligand is whole and bonded to the reacting atom, and no other metal atom has moved by over 1.6 Å, were counted. Those counts include a deeper search, from new starts and with more moves of anions, for the surface with 2 OCH₃ on its Ga atom and 2 F fewer and the surface without its Ga atom and 3 F. The vacancy was also searched without the limit on moves. More starts were then made from these states' forms and their relatives' (with other ligands, or more or fewer, on this slab or a like one), and most were first relaxed and ranked with a second learned potential. Such a start led DFT to the given form of [the surface without its Ga atom and 3 F, with its other metal atoms free to change sites]. This record's counts and times leave out that ranking, and the starts that weren't kept. Molecules' shapes and spins were searched with the learned potential OrbMol-v2. DFT relaxed the lowest one or few of each, and its own lowest is given. A lower form may exist.", "crystal": "The bulk crystal is GaF₃ in the space group R-3c, relaxed in r²SCAN+rVV10, with a 5×5×5 mesh of k-points."}, "known_errors": ["This sort missed our check against the temperatures at which chlorosilanes and TiCl₄ begin to etch fluoride powders, which tests only an order. Over 17 cases, the energy of an atom's whole removal from one flat face in r²SCAN+rVV10 put 28 of 38 like pairs (74%) in the measured order, where the mark was 75% and chance gives 50%. Those cases rest on seven slabs, and no other ligand or sort of surface was tested.", "A search with twice the effort and another seed led DFT to a form of one of the changed surfaces over 0.1 eV lower in 11 of 46 repeated cases (by up to 1.33 eV). Those repeats were made without any deeper search. On halides, slabs with 1.5 to 2.1 times the atoms changed 12 cases' energies by 0.076 eV on average (2.1% of their mean size), and by at most 0.22. VASP, on the same structures and where it found the same total moments, changed 26 cases' energies by 0.035 eV on average (1.3% of their mean size), and by at most 0.18. A finer k-mesh changed 24 cases' energies by 0.007 eV on average (0.2% of their mean size), and by at most 0.08.", "With two or more ligands on the atom, one search alone can miss a far lower form. ", "Molecules and crystals passed our check of the changes between like cases, against measured or tabulated enthalpies, which include the vibrations that these energies lack. r²SCAN+rVV10's mean errors, with their shares of the enthalpies' mean size, were 0.17 eV (5%) for 19 sublimations of halides, 0.10 eV (9%) for 13 gaseous dimers and adducts, 0.31 eV (33%) for 9 gas reactions that each exchange two to four F for Cl (half of it from InF₃ alone) and 0.33 eV (35%) for 4 reactions that form gaseous acetylacetonates. In the first two groups its values mostly lie above the enthalpies. On r²SCAN+rVV10's structures the four shares were 4, 8, 50 and 52% in HSE06-D3(BJ); 11, 10, 39 and 46% in rev-vdW-DF2; 43, 42, 41 and 53% in RPBE; 4, 5, 35 and 24% in ωB97M-V.", "Energies are electronic ones, extrapolated to no smearing, with no zero-point, thermal or entropy terms and no spin–orbit coupling. They hold for this slab and coverage, and the slab's size wasn't varied for this case.", "These are differences between minima. No barrier was calculated, nor any decomposition of the ligands, and each gas is the one written molecule, though some would condense or form larger ones."], "values": [{"quantity": "energy to take up the last ligand from its acid", "definition": "[the surface with 1 OCH₃ on its Ga atom and 1 F fewer] + CH₃OH → [the surface with 2 OCH₃ on its Ga atom and 2 F fewer] + HF", "eV": {"r²SCAN+rVV10": 0.24, "HSE06-D3(BJ)": 0.26, "rev-vdW-DF2": 0.24, "RPBE": 0.73, "ωB97M-V": 0.19}, "agreement": "The 4 methods with dispersion agree on the sign, and span 0.07 eV, or 29% of r²SCAN+rVV10's value. RPBE, without dispersion, has the same sign as r²SCAN+rVV10."}, {"quantity": "energy for the atom to leave with its ligands", "definition": "[the surface with 2 OCH₃ on its Ga atom and 2 F fewer] → [the surface without its Ga atom and 3 F] + GaF(OCH₃)₂", "eV": {"r²SCAN+rVV10": 5.21, "HSE06-D3(BJ)": 4.66, "rev-vdW-DF2": 4.18, "RPBE": 2.05, "ωB97M-V": 5.11}, "agreement": "The 4 methods with dispersion agree on the sign, and span 1.03 eV, or 20% of r²SCAN+rVV10's value. RPBE, without dispersion, has the same sign as r²SCAN+rVV10."}, {"quantity": "energy for the atom to leave as its plain halide", "definition": "[the starting surface] → [the surface without its Ga atom and 3 F] + GaF₃", "eV": {"r²SCAN+rVV10": 4.76, "HSE06-D3(BJ)": 4.23, "rev-vdW-DF2": 3.73, "RPBE": 2.28, "ωB97M-V": 4.55}, "agreement": "The 4 methods with dispersion agree on the sign, and span 1.03 eV, or 22% of r²SCAN+rVV10's value. RPBE, without dispersion, has the same sign as r²SCAN+rVV10."}, {"quantity": "energy of the whole removal from this site", "definition": "[the starting surface] + 2 CH₃OH → [the surface without its Ga atom and 3 F] + GaF(OCH₃)₂ + 2 HF", "eV": {"r²SCAN+rVV10": 5.23, "HSE06-D3(BJ)": 4.69, "rev-vdW-DF2": 4.15, "RPBE": 2.85, "ωB97M-V": 5.02}, "agreement": "The 4 methods with dispersion agree on the sign, and span 1.08 eV, or 21% of r²SCAN+rVV10's value. RPBE, without dispersion, has the same sign as r²SCAN+rVV10."}, {"quantity": "energy of the vacancy's healing", "definition": "[the surface without its Ga atom and 3 F] → [the surface without its Ga atom and 3 F, with its other metal atoms free to change sites]", "eV": {"r²SCAN+rVV10": -1.06, "HSE06-D3(BJ)": -1.05, "rev-vdW-DF2": -1.06, "RPBE": -1.36, "ωB97M-V": -1.1}, "agreement": "The 4 methods with dispersion agree on the sign, and span 0.05 eV, or 5% of r²SCAN+rVV10's value. RPBE, without dispersion, has the same sign as r²SCAN+rVV10."}, {"quantity": "energy of the whole removal from the bulk crystal", "definition": "[one Ga atom's share of the bulk crystal] + 2 CH₃OH → GaF(OCH₃)₂ + 2 HF", "eV": {"r²SCAN+rVV10": 3.4, "HSE06-D3(BJ)": 2.99, "rev-vdW-DF2": 2.63, "RPBE": 1.71, "ωB97M-V": 3.22}, "agreement": "The 4 methods with dispersion agree on the sign, and span 0.77 eV, or 23% of r²SCAN+rVV10's value. RPBE, without dispersion, has the same sign as r²SCAN+rVV10."}, {"quantity": "dimerisation energy of the product", "definition": "2 GaF(OCH₃)₂ → (GaF(OCH₃)₂)₂", "eV": {"r²SCAN+rVV10": -2.35, "HSE06-D3(BJ)": -2.21, "rev-vdW-DF2": -1.98, "RPBE": -1.46, "ωB97M-V": -2.31}, "agreement": "The 4 methods with dispersion agree on the sign, and span 0.37 eV, or 16% of r²SCAN+rVV10's value. RPBE, without dispersion, has the same sign as r²SCAN+rVV10."}, {"quantity": "energy to take up the last ligand from another reagent", "definition": "[the surface with 1 OCH₃ on its Ga atom and 1 F fewer] + Si(CH₃)₃(OCH₃) → [the surface with 2 OCH₃ on its Ga atom and 2 F fewer] + SiF(CH₃)₃", "eV": {"r²SCAN+rVV10": -0.31, "HSE06-D3(BJ)": -0.25, "rev-vdW-DF2": -0.26, "RPBE": 0.12, "ωB97M-V": -0.33}, "agreement": "The 4 methods with dispersion agree on the sign, and span 0.08 eV, or 26% of r²SCAN+rVV10's value. RPBE, without dispersion, has the opposite sign to r²SCAN+rVV10."}, {"quantity": "energy of the whole removal from this site by that reagent", "definition": "[the starting surface] + 2 Si(CH₃)₃(OCH₃) → [the surface without its Ga atom and 3 F] + GaF(OCH₃)₂ + 2 SiF(CH₃)₃", "eV": {"r²SCAN+rVV10": 4.13, "HSE06-D3(BJ)": 3.67, "rev-vdW-DF2": 3.14, "RPBE": 1.62, "ωB97M-V": 3.98}, "agreement": "The 4 methods with dispersion agree on the sign, and span 0.99 eV, or 24% of r²SCAN+rVV10's value. RPBE, without dispersion, has the same sign as r²SCAN+rVV10."}], "notes": ["In the search for the surface with 2 OCH₃ on its Ga atom and 2 F fewer, the learned potential met a form 0.35 eV below its own lowest, in which a ligand was no longer bonded to the reacting atom, and which DFT didn't calculate. That form was passed over, so the state may be metastable.", "The energies of leaving and removal are to the vacancy at the atom's own site. Adding the energy of healing gives them once its neighbours have moved."], "states": {"about": "All of these are r²SCAN+rVV10's, unless a key names another method. An atom's number is its place in the cell, and a bonded neighbour is any atom within about 1.3 times the sum of the covalent radii. A slab's gap and edges are those of the whole thin slab at its k-points, surface states and underside included, so they aren't the material's own. Where a molecule has no bound empty level, its LUMO is a state of its box. The dipole is the whole cell's, and is positive where its positive end is on top. Numbers differ from state to state. Positions are those of the reacting atom, its ligands and their bonded neighbours, or of the atoms around a vacancy, with the vacuum along +z.", "each": [{"state": "the starting surface", "formula": "Ga₄₈F₁₄₄", "bonded_neighbours_Å": {"Ga44": "F173 1.83, F96 1.84, F172 1.84, F171 1.85, F175 1.85"}, "bonds_that_tie_it_to_the_surface_Å": {"Ga44": [1.83, 1.84, 1.84, 1.85, 1.85]}, "bader_charges_e": {"Ga44": 2.23}, "gap_eV": {"r²SCAN+rVV10": 4.49, "HSE06-D3(BJ)": 6.03}, "band_edges_from_the_vacuum_eV": {"r²SCAN+rVV10": {"highest_filled": -10.25, "lowest_empty": -5.76}, "HSE06-D3(BJ)": {"highest_filled": -11.43, "lowest_empty": -5.4}}, "dipole_e_Å": 0.0, "positions_Å": "Ga44 1.17 7.77 14.68; F96 -0.48 7.32 15.37; F171 2.97 8.10 14.45; F172 1.01 9.45 15.44; F173 0.60 8.18 12.99; F175 1.55 5.98 14.48"}, {"state": "the surface with 1 OCH₃ on its Ga atom and 1 F fewer", "formula": "Ga₄₈CH₃OF₁₄₃", "other_starts_relaxed_by_dft_lie_higher_by_eV": [0.05, 0.23], "bonded_neighbours_Å": {"Ga44": "F172 1.83, F174 1.86, F96 1.88, F171 1.88, O192 1.86"}, "bonds_that_tie_it_to_the_surface_Å": {"Ga44": [1.83, 1.86, 1.88, 1.88]}, "ligands'_bonds_to_metal_atoms_Å": ["OCH₃: O192–Ga44 1.86, O192–Ga48 1.95"], "rise_from_its_starting_place_Å": 0.0, "bader_charges_e": {"Ga44": 2.18, "O192": -1.2, "sum over the ligands": -0.58}, "gap_eV": {"r²SCAN+rVV10": 3.84, "HSE06-D3(BJ)": 5.14}, "dipole_e_Å": 0.36}, {"state": "the surface with 2 OCH₃ on its Ga atom and 2 F fewer", "formula": "Ga₄₈C₂H₆O₂F₁₄₂", "other_starts_relaxed_by_dft_lie_higher_by_eV": [0.06, 0.11, 0.18], "bonded_neighbours_Å": {"Ga44": "F171 1.84, F173 1.90, F170 1.91, O191 1.89, O196 1.89"}, "bonds_that_tie_it_to_the_surface_Å": {"Ga44": [1.84, 1.9, 1.91]}, "ligands'_bonds_to_metal_atoms_Å": ["OCH₃: O191–Ga44 1.89, O191–Ga48 1.92", "OCH₃: O196–Ga15 1.92, O196–Ga44 1.89"], "rise_from_its_starting_place_Å": 0.14, "bader_charges_e": {"Ga44": 2.14, "O191": -1.2, "O196": -1.2, "sum over the ligands": -1.19}, "gap_eV": {"r²SCAN+rVV10": 3.54, "HSE06-D3(BJ)": 4.83}, "band_edges_from_the_vacuum_eV": {"r²SCAN+rVV10": {"highest_filled": -8.74, "lowest_empty": -5.2}, "HSE06-D3(BJ)": {"highest_filled": -9.66, "lowest_empty": -4.82}}, "dipole_e_Å": 0.62, "positions_Å": "Ga15 -2.37 7.76 15.08; Ga44 1.07 7.84 14.82; Ga48 1.47 11.29 15.12; F170 2.94 8.03 14.47; F171 0.58 8.16 13.08; F173 1.49 5.99 14.65; O191 1.16 9.50 15.73; C192 1.62 9.36 17.12; H193 1.85 8.31 17.33; H194 2.54 9.92 17.27; H195 0.84 9.72 17.78; O196 -0.57 7.34 15.61; C197 -0.54 7.08 17.06; H198 -1.34 6.37 17.29; H199 0.40 6.62 17.31; H200 -0.71 8.01 17.60"}, {"state": "CH₃OH", "formula": "CH₄O", "bonded_neighbours_Å": {"H1": "O2 0.96"}, "bader_charges_e": {"H1": 0.56, "O2": -1.11}}, {"state": "HF", "formula": "HF", "bonded_neighbours_Å": {"H1": "F2 0.92"}, "bader_charges_e": {"H1": 0.72, "F2": -0.72}}, {"state": "the surface without its Ga atom and 3 F", "formula": "Ga₄₇F₁₄₁", "other_starts_relaxed_by_dft_lie_higher_by_eV": [0.08, 0.1, 0.12, 0.19], "bonded_neighbours_Å": {"F170": "Ga40 1.77", "F172": "Ga44 1.72", "F95": "Ga15 1.73", "Ga47": "F180 1.72, F158 1.84, F173 1.89, F166 1.92, F76 1.93", "Ga44": "F172 1.72, F168 1.85, F169 1.89, F98 1.91, F171 1.92", "Ga45": "F179 1.72, F140 1.83, F127 1.86, F148 1.94, F167 1.97", "Ga31": "F174 1.86, F138 1.87, F141 1.90, F139 1.91, F137 1.92, F140 1.94"}, "gap_eV": {"r²SCAN+rVV10": 4.33, "HSE06-D3(BJ)": 5.87}, "dipole_e_Å": 0.64, "positions_Å": "Ga31 8.52 7.81 14.83; Ga44 1.09 4.17 14.93; Ga45 5.00 7.67 15.12; Ga47 1.45 11.27 14.92; F95 12.64 7.85 16.36; F170 0.66 8.26 12.97; F172 1.39 5.84 15.25"}, {"state": "GaF(OCH₃)₂", "formula": "GaC₂H₆O₂F", "other_starts_relaxed_by_dft_lie_higher_by_eV": [0.09], "bonded_neighbours_Å": {"Ga1": "O3 1.75, O8 1.75, F2 1.75"}, "bader_charges_e": {"Ga1": 1.91, "F2": -0.73, "O3": -1.16, "O8": -1.16}, "homo_lumo_gap_eV": {"r²SCAN+rVV10": 4.98, "HSE06-D3(BJ)": 6.08}, "positions_Å": "Ga1 8.16 9.42 8.16; F2 9.04 9.08 6.68; O3 7.46 8.08 9.03; C4 7.60 6.74 8.55; H5 6.61 6.33 8.33; H6 8.21 6.68 7.64; H7 8.07 6.14 9.32; O8 8.03 11.08 8.68; C9 8.64 12.13 7.92; H10 9.39 12.62 8.54; H11 9.12 11.77 7.01; H12 7.87 12.86 7.65"}, {"state": "GaF₃", "formula": "GaF₃", "bonded_neighbours_Å": {"Ga1": "F4 1.72, F2 1.72, F3 1.72"}, "bader_charges_e": {"Ga1": 2.07, "F4": -0.69}}, {"state": "the surface without its Ga atom and 3 F, with its other metal atoms free to change sites", "formula": "Ga₄₇F₁₄₁", "other_starts_relaxed_by_dft_lie_higher_by_eV": [0.74, 0.94, 0.95, 1.15, 1.26], "bonded_neighbours_Å": {"F172": "Ga45 1.95, Ga44 1.96", "Ga45": "F95 1.85, F170 1.86, F169 1.90, F172 1.95, F97 1.98, F96 1.99", "F169": "Ga45 1.90, Ga47 1.97", "F170": "Ga45 1.86, Ga40 1.89", "F95": "Ga45 1.85, Ga15 1.92", "Ga15": "F174 1.71, F179 1.89, F99 1.90, F177 1.91, F95 1.92", "Ga31": "F139 1.72, F138 1.84, F137 1.90, F166 1.91, F127 2.01", "Ga16": "F102 1.85, F101 1.87, F100 1.89, F177 1.90, F99 1.91, F98 1.93"}, "gap_eV": {"r²SCAN+rVV10": 4.44, "HSE06-D3(BJ)": 5.98}, "dipole_e_Å": 0.3}, {"state": "(GaF(OCH₃)₂)₂", "formula": "Ga₂C₄H₁₂O₄F₂", "bonded_neighbours_Å": {"Ga1": "F2 1.75, O8 1.77, O3 1.90, O15 1.91", "Ga13": "F14 1.75, O20 1.77, O3 1.90, O15 1.91"}, "bader_charges_e": {"Ga1": 1.99, "Ga13": 1.99, "F14": -0.74, "O20": -1.19}}, {"state": "Si(CH₃)₃(OCH₃)", "formula": "SiC₄H₁₂O", "bonded_neighbours_Å": {"Si1": "O14 1.65, C6 1.86, C10 1.87, C2 1.87"}, "bader_charges_e": {"Si1": 3.05, "C10": -0.73, "O14": -1.42}}, {"state": "SiF(CH₃)₃", "formula": "SiC₃H₉F", "bonded_neighbours_Å": {"Si1": "F2 1.61, C11 1.86, C3 1.86, C7 1.86"}, "bader_charges_e": {"Si1": 3.06, "F2": -0.88, "C11": -0.75}}]}, "run_times": ["r²SCAN+rVV10 relaxation in our DFT code, with the learned potential PET-MAD choosing the steps, 19 runs (188 to 200 atoms): 59 to 462 s each on 16 vCPUs (AMD EPYC, AMD EPYC 9755, Intel Xeon).", "r²SCAN+rVV10 single point in our DFT code, with a search for lower electronic states, 19 runs (188 to 200 atoms): 98 to 469 s each on 16 vCPUs (AMD EPYC, AMD EPYC 9755, Intel Xeon).", "search for low forms with the learned potential PET-MAD and D3(BJ), 7 runs (188 to 200 atoms): 2,524 to 4,671 s each on 16 vCPUs (AMD EPYC, Intel Xeon).", "search for low forms with the learned potential PET-MAD and D3(BJ) (192 atoms): 2,441 s on 32 vCPUs (Intel Xeon).", "rev-vdW-DF2 single point in our DFT code, with a search for lower electronic states, 5 runs (188 to 200 atoms): 71 to 220 s each on 16 vCPUs (AMD EPYC, AMD EPYC 9755, Intel Xeon).", "RPBE single point in our DFT code, with a search for lower electronic states, 5 runs (188 to 200 atoms): 50 to 176 s each on 16 vCPUs (AMD EPYC, AMD EPYC 9755).", "HSE06-D3(BJ) single point in our DFT code, with a search for lower electronic states, 2 runs (188 to 192 atoms): 20 to 21 s each on one H200.", "ωB97M-V single point in our DFT code, with a search for lower electronic states (192 atoms): 58 s on one H200.", "HSE06-D3(BJ) single point in our DFT code, with a search for lower electronic states, 2 runs (196 to 200 atoms): 1,856 to 1,975 s each on 16 vCPUs (Intel Xeon, Intel Xeon 6975P-C).", "a run of our DFT code that needed more memory, 2 runs (196 to 200 atoms): 763 to 949 s each on 16 vCPUs (Intel Xeon, Intel Xeon 6975P-C).", "ωB97M-V single point in our DFT code, with a search for lower electronic states, 2 runs (196 to 200 atoms): 1,130 to 1,885 s each on 32 vCPUs (AMD EPYC, AMD EPYC 9755).", "search for a molecule's low forms with the learned potential OrbMol-v2, 7 runs (2 to 23 atoms): 9 to 144 s each on 8 vCPUs (AMD EPYC, Intel Xeon).", "r²SCAN+rVV10 relaxation of a molecule in our DFT code, with the learned potential OrbMol-v2 choosing the steps, 8 runs (2 to 24 atoms): 12 to 123 s each on 16 vCPUs (AMD EPYC, Intel Xeon).", "r²SCAN+rVV10 single point of a molecule in our DFT code, with a search for lower electronic states, 7 runs (2 to 18 atoms): 29 to 178 s each on 8 vCPUs (AMD EPYC, Intel Xeon).", "rev-vdW-DF2 single point of a molecule in our DFT code, with a search for lower electronic states, 6 runs (2 to 18 atoms): 18 to 124 s each on 8 vCPUs (AMD EPYC, Intel Xeon).", "RPBE single point of a molecule in our DFT code, with a search for lower electronic states, 6 runs (2 to 18 atoms): 9 to 63 s each on 8 vCPUs (AMD EPYC, Intel Xeon).", "HSE06-D3(BJ) single point of a molecule in our DFT code, with a search for lower electronic states, 4 runs (2 to 14 atoms): 19 to 38 s each on 8 vCPUs (AMD EPYC).", "ωB97M-V single point of a molecule in our DFT code, with a search for lower electronic states, 3 runs (2 to 6 atoms): 61 to 80 s each on 8 vCPUs (AMD EPYC).", "ωB97M-V single point in our DFT code, with a search for lower electronic states, 2 runs (188 atoms): 59 to 64 s each on one H100.", "HSE06-D3(BJ) single point of a molecule in our DFT code, with a search for lower electronic states, 2 runs (12 to 24 atoms): 37 to 334 s each on 16 vCPUs (AMD EPYC, Intel Xeon).", "ωB97M-V single point of a molecule in our DFT code, with a search for lower electronic states, 2 runs (12 to 24 atoms): 131 to 223 s each on 16 vCPUs (AMD EPYC).", "HSE06-D3(BJ) single point in our DFT code, with a search for lower electronic states (188 atoms): 21 s on one H100.", "r²SCAN+rVV10 single point of a molecule in our DFT code, with a search for lower electronic states (24 atoms): 145 s on 16 vCPUs (Intel Xeon).", "rev-vdW-DF2 single point of a molecule in our DFT code, with a search for lower electronic states (24 atoms): 59 s on 16 vCPUs (Intel Xeon).", "RPBE single point of a molecule in our DFT code, with a search for lower electronic states (24 atoms): 27 s on 16 vCPUs (AMD EPYC).", "HSE06-D3(BJ) single point of a molecule in our DFT code, with a search for lower electronic states (18 atoms): 10 s on one H200.", "ωB97M-V single point of a molecule in our DFT code, with a search for lower electronic states, 2 runs (14 to 18 atoms): 18 to 20 s each on one H200.", "a run of our DFT code that needed more memory (14 atoms): 55 s on 8 vCPUs (AMD EPYC).", "r²SCAN+rVV10 single point of the bulk crystal in our DFT code, with a search for lower electronic states (8 atoms): 5 s on 16 vCPUs (AMD EPYC).", "rev-vdW-DF2 single point of the bulk crystal in our DFT code, with a search for lower electronic states (8 atoms): 5 s on 16 vCPUs (AMD EPYC).", "RPBE single point of the bulk crystal in our DFT code, with a search for lower electronic states (8 atoms): 4 s on 16 vCPUs (AMD EPYC).", "HSE06-D3(BJ) single point of the bulk crystal in our DFT code, with a search for lower electronic states (8 atoms): 56 s on 16 vCPUs (AMD EPYC).", "ωB97M-V single point of the bulk crystal in our DFT code, with a search for lower electronic states (8 atoms): 18 s on one H200."]}